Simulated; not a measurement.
{"formula": "LaTaN3", "space_group": "Cm", "property": "refractive index and optical absorption", "method": {"name": "r²SCAN by independent particles, moved to HSE06's gap, without excitons, local fields, phonons or spin–orbit coupling", "program": "dft", "known_error": "In our tests on 54 crystals with direct gaps over 1.2 eV, it missed the refractive index measured below the gap by 3% on average, while Abbe numbers were about a quarter too high, and absorption near the edge was often only half the measured."}, "notes": ["r²SCAN misplaces the f levels of La, so the transitions from or to them are unreliable.", "The onsets share the error of HSE06's gap. In our tests on 150 semiconductors to which it gave 1 to 4 eV, HSE06 missed the measured gap by 0.3 eV on average, and was up to about 1 eV too narrow in ionic ones.", "The remaining notes are on the crystal's structure and ground state.", "The gap in r²SCAN is typically 20 to 30% too narrow, by our tests."], "structure": {"cell": {"a": 12.033, "b": 4.097, "c": 6.015, "beta": 113.26}, "sites": [["La", "2a", 0, 0, 0], ["La", "2a", 0.216, 0, 0.6355], ["Ta", "2a", 0.4575, 0, 0.4362], ["Ta", "2a", 0.749, 0, 0.1481], ["N", "2a", 0.2565, 0, 0.2246], ["N", "2a", 0.4321, 0, 0.7579], ["N", "2a", 0.5611, 0, 0.8002], ["N", "2a", 0.5904, 0, 0.3187], ["N", "2a", 0.7835, 0, 0.8726], ["N", "2a", 0.9282, 0, 0.3757]], "relaxed_in": "r²SCAN", "starting_structure": "a calculated one from the Alexandria database"}, "values": {"refractive_index_at_long_wavelengths": 2.89, "electronic_permittivity": 8.36, "refractive_index_at_589_nm": 3.2, "refractive_index_at_589_nm_by_polarisation": {"at 9° from c": 3.13, "along b": 3.21, "nearly perpendicular to the bc plane": 3.24}, "birefringence_at_long_wavelengths": 0.099, "birefringence_at_589_nm": 0.112, "abbe_number": null, "onset_of_direct_absorption_at_1_per_μm_eV": 2.43, "onset_above_band_gap_eV": 0.09, "onset_of_direct_absorption_at_10_per_μm_eV": 2.74, "direct_absorption_at_589_nm_per_μm": 0, "efficiency_of_an_ideal_solar_cell_0.5_μm_thick_by_direct_absorption_percent": 13.2}, "ground_state": {"method": "r²SCAN", "program": "dft", "energy_above_hull_meV_per_atom": 62, "magnetic_order": "none"}, "notes_on_the_results": {"notes": ["Every transition is moved up by 0.56 eV, which makes the least direct gap 2.39 eV, as in HSE06. The band gap in HSE06 is 2.35 eV, and without phonons nothing is absorbed between the two.", "The transition across r²SCAN's least direct gap, at Γ, is weak: its Kane energy 2|p|²/m is 0.65 eV, as a mean over polarisations. The first transition at that point whose mean Kane energy is 1 eV or more lies 0.37 eV higher.", "Some polarisation reaches 1 per μm at 2.39 eV, and at 2.60 eV all of them do, a spread of 0.21 eV. The first polarisation lies at 12° from c and the last at 5° from a, 83° apart.", "Up to 9 eV, the mean ε₂, smoothed by 0.1 eV, has peaks of 5.5 at 3.0 eV, 8.2 at 3.9 eV and 8.9 at 5.0 eV.", "The mean index rises by 0.4372 from 656 to 486 nm, for an Abbe number of 5.0, which doesn't count, since the crystal absorbs at or near those wavelengths.", "Sunlight (AM1.5G) offers 8.2 mA/cm² above the band gap of 2.35 eV, of which a film 500 nm thick on a mirror, with no reflection at its front, absorbs 7.0. With only the radiative loss of a perfect absorber with that gap, a film's efficiency would be 13.2%."]}, "run_times": {"this_property": ["HSE06 single point with band energies (10 atoms, 72 k-points, bands at 4 k-points): 26 s on 16 vCPUs (AMD EPYC).", "r²SCAN single point with independent-particle optics, 2 runs (10 atoms, 120 k-points): 26 s (1 k-point for the optics, 49 empty bands) and 3.6 min (65 empty bands, k·p interpolation between the k-points) on 4 vCPUs (AMD EPYC).", "Together these used 23 vCPU-minutes."]}}